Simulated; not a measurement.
{"formula": "RbCl", "space_group": "Fm-3m", "property": "the elastic constants, and the bulk, shear and Young's moduli", "method": {"name": "small strains, starting from the crystal as relaxed in PBEsol", "program": "our DFT code", "run_in": "PBEsol", "as_run": ["Our DFT code strained the relaxed crystal, in PBEsol."], "in_general": "The cell is strained slightly along each independent direction, its atoms are relaxed, and the elastic constants are read from the stresses, in the ground state's own method and magnetic order. The moduli are Hill's means for a dense polycrystal at 0 K. They say how a perfect crystal gives at first, and nothing of when it yields or breaks. Our DFT code, VASP or ABINIT gives the forces and stresses, and our own scripts fit the constants to them. Outside our DFT code they also relax the atoms, and they correct VASP's stress for its cutoff."}, "notes": ["Our DFT code strained the relaxed crystal, in PBEsol."], "caution": "Some of these results are doubtful; see the notes after them.", "structure": {"cell": {"a": 6.543}, "sites": [["Rb", "4a", 0, 0, 0], ["Cl", "4b", 0.5, 0.5, 0.5]], "relaxed_in": "PBEsol", "starting_structure": "a measured one from the Crystallography Open Database"}, "values": {"bulk_modulus_in_GPa": 17, "shear_modulus_in_GPa": 8, "Young's_modulus_in_GPa": 22}, "notes_on_the_results": {"notes": ["Elastic constants in GPa (atoms relaxed under strains of about 1%): C₁₁ = 38.8, C₁₂ = 5.4, C₄₄ = 5.1.", "A polycrystal, by Hill's mean: bulk modulus 16.5 GPa, shear modulus 8.4 GPa, Young's modulus 21.5 GPa, Poisson's ratio 0.28. The crystal is so anisotropic that the mean is only a rough guide, since Reuss's and Voigt's bounds put the shear modulus between 7.0 and 9.7 GPa."]}, "run_times": {"this_calculation": ["Our DFT code, PBEsol relaxation in a fixed cell for the elastic constants, 2 runs (2 atoms, 7×7×7 k-mesh, 1 step): 1 s each on 4 vCPUs (Intel Xeon)."]}}